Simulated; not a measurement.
{"formula": "MgHg2S3", "space_group": "Cmc2_1", "property": "band gap under pressure", "method": {"name": "r²SCAN+rVV10, from cells of slightly less and more volume with the shape and atoms relaxed, at 0 K", "program": "dft", "known_error": "In our tests of r²SCAN on nine mostly stiff crystals without moments, the gap's dE/d ln V was on average 1.0 eV from the measured one and its dE/dP 7 meV per GPa, though a soft crystal's error per GPa can be many times that."}, "notes": ["The slopes leave out spin–orbit coupling, which can change them.", "The remaining notes are on the crystal's structure and ground state.", "Without spin–orbit coupling, a narrow gap in r²SCAN+rVV10 of a compound of Sb, Te, Hg or Tl can be too wide as well as too narrow."], "values": {"gap_slope_with_pressure_meV_per_GPa": 36.9, "gap_slope_with_log_volume_eV": -2.25, "least_direct_gap_slope_with_log_volume_eV": -2.25, "hydrostatic_bulk_modulus_GPa": 60.9}, "structure": {"cell": {"a": 12.297, "b": 7.113, "c": 6.719}, "sites": [["Mg", "4a", 0, 0.1656, 0], ["Hg", "8b", 0.1652, 0.3282, 0.4989], ["S", "4a", 0, 0.1514, 0.3625], ["S", "8b", 0.1608, 0.3306, 0.8799]], "relaxed_in": "r²SCAN+rVV10", "starting_structure": "a calculated one from the Alexandria database"}, "ground_state": {"method": "r²SCAN+rVV10", "program": "dft", "energy_above_hull_meV_per_atom": 53, "band_gap_eV": 1.13, "band_gap_with_spin_orbit_eV": 1.1, "magnetic_order": "none"}, "notes_on_the_results": {"notes": ["With 2% less and more volume (steps of 0.02 in ln V), and the shape and atoms relaxed, the pressure changes by +1.27 and −1.16 GPa, which is a bulk modulus of 60.9 GPa. Each 1% of volume changes a by 0.36%, b by 0.34% and c by 0.30%.", "The r²SCAN+rVV10 gap changes by +45 meV when squeezed and by −45 meV when stretched, so dE/d ln V is −2.25 eV and dE/dP is 36.9 meV per GPa.", "The gap stays direct, so the least direct gap has nearly the same slope."]}, "run_times": {"this_property": ["r²SCAN+rVV10 relaxation in a fixed cell, 6 runs (12 atoms, 128 k-points): from 12 s (1 step) to 34 s (5 steps) on 16 vCPUs, summing to 2.0 min.", "r²SCAN+rVV10 single point with band energies, 3 runs (12 atoms, 36 k-points, bands at 39 k-points): 9 s each on 16 vCPUs (AMD EPYC), summing to 27 s.", "Together these used 39 vCPU-minutes."]}}